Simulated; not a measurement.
{"formula": "Ba2OSe", "space_group": "Pnma", "property": "lattice thermal conductivity", "of": {"temperature_K": 600}, "method": {"name": "the phonons' Boltzmann equation by relaxation times, with three-phonon and isotope scattering, and wave-like tunnelling between branches, on forces from r²SCAN+rVV10", "program": "The DFT code and phono3py 4.13, with our own scripts for the force constants", "known_error": "In our tests near 300 K, some in PBEsol, crystals that were too anharmonic for this method or had imaginary modes came out at 0.3 to 4 times the measured value."}, "notes": ["The crystal is taken as perfectly ordered, and any mixing of its elements on one kind of site, as in a solid solution, would usually lower the conductivity, and greatly if their masses differ widely.", "An element's sites are numbered in the order in which the structure lists them.", "Wavevectors q are in the reciprocal axes of the conventional cell.", "The remaining notes are on the crystal's structure and ground state.", "The gap in r²SCAN+rVV10 is typically 20 to 30% too narrow, by our tests."], "caution": "Some of these results are doubtful; see the notes after them.", "values": {"conductivity_W_per_m_K": null}, "structure": {"cell": {"a": 6.814, "b": 4.415, "c": 16.91}, "sites": [["Ba", "4c", 0.1522, 0.25, 0.1927], ["Ba", "4c", 0.2626, 0.25, 0.9195], ["O", "4c", 0.2923, 0.25, 0.3306], ["Se", "4c", 0.2459, 0.25, 0.5691]], "relaxed_in": "r²SCAN+rVV10", "starting_structure": "a calculated one from the Open Quantum Materials Database"}, "ground_state": {"method": "r²SCAN+rVV10", "program": "dft", "energy_above_hull_meV_per_atom": 143, "magnetic_order": "none"}, "notes_on_the_results": {"notes": ["The conductivity isn't settled, since the fitted force constants give imaginary phonons, among them one of 0.8i cm⁻¹ at q = (0, 0, 1/6) (in the Brillouin zone of Pnma), moving the atoms mostly along b, with 74% of its kinetic energy on Ba (38% on Ba1 and 37% on Ba2) and 22% on Se, which may be the fit's error or a real instability.", "With the imaginary modes simply left out, phono3py gives 0.89 W/(m K) at 600 K, as a mean over directions, with principal values from 0.71 to 1.2. That is by relaxation times and tunnelling, and without four-phonon scattering. It may be far off, and counts as no value. In our test in DFT, five real crystals with modes of up to 110i cm⁻¹ came out at 0.3 to 1.9 times their measured conductivities.", "In its harmonic spectrum, by frozen waves, a mode at Γ or on the zone's boundary is too soft, beside the calculation's noise, to be sure of its frequency or that it's real.", "The remaining notes are on the crystal's structure and ground state.", "Another structure of this formula, one built by analogy with a form of Ba₂OTe, in space group P4/nmm, lies 114 meV per atom below the crystal."]}, "run_times": {"this_property": ["Drawing of randomly displaced supercells: 1 s on 4 vCPUs (AMD EPYC).", "r²SCAN+rVV10 single point, 88 runs: from 5 s (48 atoms, 3 k-points) to 36 s (48 atoms, 4 k-points) on 16 vCPUs, summing to 16 min.", "r²SCAN+rVV10 single point, 2 runs (48 atoms, 2 k-points): 10 s each on 4 vCPUs (AMD EPYC).", "r²SCAN DFPT permittivity and Born charges with their ground state (16 atoms, 30 k-points, further k-points of its own for the field's response): 27 s on 16 vCPUs (AMD EPYC).", "phono3py, harmonic phonons, after a fit of force constants to given forces (16 atoms, 405 q-points): 56 s on 16 vCPUs (AMD EPYC).", "phono3py, phonon Boltzmann transport by relaxation times with three-phonon scattering, after a fit of force constants to given forces (16 atoms, 405 q-points): 2.6 min on 16 vCPUs (AMD EPYC).", "Together these used 5.4 vCPU-hours."]}}